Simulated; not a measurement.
{"formula": "Ba2TiSe4", "space_group": "P2_1/m", "property": "effective masses", "method": {"name": "r²SCAN+rVV10 without spin–orbit coupling or phonons, as the bare bands' conductivity masses, averaged over each edge's carriers at 300 K", "program": "The DFT code and BoltzTraP2 26.3.1", "known_error": "In our tests against HSE06 with spin–orbit coupling, r²SCAN's mean masses were 8% off for the electrons of 12 semiconductors and 13% off for the holes of nine, which were mostly too light."}, "notes": ["A carrier's mass is the harmonic mean over directions.", "The distance to the next band is the least at one k-point, among the states within 0.1 eV of the edge.", "Coordinates of k are in the reciprocal axes of the conventional cell.", "The remaining notes are on the crystal's structure and ground state.", "The gap in r²SCAN+rVV10 is typically 20 to 30% too narrow, by our tests."], "caution": "Some of these results are doubtful; see the notes after them.", "structure": {"cell": {"a": 7.06, "b": 7.023, "c": 9.27, "beta": 109.28}, "sites": [["Ba", "2e", 0.2087, 0.25, 0.0408], ["Ba", "2e", 0.2935, 0.25, 0.5792], ["Ti", "2e", 0.791, 0.25, 0.2096], ["Se", "2e", 0.5793, 0.25, 0.3633], ["Se", "2e", 0.6269, 0.25, 0.9398], ["Se", "4f", 0.0157, 0.5088, 0.2754]], "relaxed_in": "r²SCAN+rVV10", "starting_structure": "a calculated one from the Alexandria database"}, "values": {"electron_mass_mₑ": 1.9, "electron_masses_by_direction_mₑ": {"along b": 1.1, "at 9° from c": 1.7, "at 9° from the normal to the bc plane": 10}, "electron_density_of_states_mass_mₑ": 3.3, "effective_density_of_conduction_states_at_300_K_per_cm3": 1.5e+20, "conduction_bottom_at": "near k = (0.24, 0, 0.05)", "distance_to_the_next_conduction_band_eV": 0.09, "hole_mass_mₑ": 1.1, "hole_masses_by_direction_mₑ": {"along b": 0.47, "at 15° from a": 2.2, "at 15° from the normal to the ab plane": 9.8}, "hole_density_of_states_mass_mₑ": 2.8, "effective_density_of_valence_states_at_300_K_per_cm3": 1.2e+20, "valence_top_at": "near k = (0.44, 0, 0.19)", "distance_to_the_next_valence_band_eV": 0.01}, "ground_state": {"method": "r²SCAN+rVV10", "program": "dft", "energy_above_hull_meV_per_atom": 0, "magnetic_order": "none"}, "notes_on_the_results": {"notes": ["HSE06 puts the conduction bottom at zone-boundary point k = (0.5, 0, 0), so the electrons' masses may differ from these."]}, "run_times": {"this_property": ["r²SCAN+rVV10 single point with band energies, 6 runs (14 atoms, 24 k-points): from 11 s (bands at 39 k-points) to 38 s (bands at 320 k-points) on 16 vCPUs (AMD EPYC), summing to 2.4 min.", "r²SCAN+rVV10 single point with band energies (14 atoms, 24 k-points, bands at 2 k-points): 14 s on 4 vCPUs (AMD EPYC).", "BoltzTraP2, band interpolation and Boltzmann transport (14 atoms, 9 bands, 516 irreducible k-points): 30 s on 4 vCPUs (Intel Xeon).", "Together these used 41 vCPU-minutes."]}}